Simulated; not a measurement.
{"formula": "Sr3MnTiO7", "space_group": "I4mm", "property": "band gap", "method": {"name": "HSE06, without phonons or spin–orbit coupling", "program": "dft", "known_error": "In our tests on 44 magnetic insulators of 3d metals, HSE06 missed the measured gap, mostly an edge of absorption, by 0.7 eV on average, and was usually too wide."}, "notes": ["Whether the gap is direct is judged in the zone of the magnetic cell, which is twice as large as the crystal's primitive cell and folds its bands.", "The remaining notes are on the crystal's structure and ground state.", "r²SCAN+U can choose the wrong magnetic order, or give one to a crystal that really has none."], "values": {"band_gap_eV": 2.0, "gap_type": "direct", "least_direct_gap_eV": 2.0, "sizes_of_the_largest_moments_within_atomic_spheres_μB": {"Mn": 2.6}}, "structure": {"cell": {"a": 3.854, "c": 20.213}, "sites": [["Sr", "2a", 0, 0, 0], ["Sr", "2a", 0, 0, 0.1797], ["Sr", "2a", 0, 0, 0.3682], ["Mn", "2a", 0, 0, 0.5853], ["Ti", "2a", 0, 0, 0.7792], ["O", "2a", 0, 0, 0.4912], ["O", "2a", 0, 0, 0.6799], ["O", "2a", 0, 0, 0.8763], ["O", "4b", 0, 0.5, 0.0865], ["O", "4b", 0, 0.5, 0.2782]], "relaxed_in": "r²SCAN+U (U = 1.7 eV on Mn and 1.4 eV on Ti)", "starting_structure": "a calculated one, made by putting other elements into a structure from the Materials Project or the Crystallography Open Database and relaxing it with the learned potential PET-OMat"}, "ground_state": {"method": "r²SCAN+U", "program": "dft", "energy_above_hull_meV_per_atom": 11, "band_gap_eV": 0.92, "magnetic_order": "antiferromagnetic"}, "run_times": {"this_property": ["HSE06 single point with band energies (24 atoms, 20 k-points, bands at 6 k-points, spin-polarised): 70 s on 16 vCPUs (AMD EPYC)."]}}